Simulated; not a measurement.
{"formula": "Hf2Co5ZnB2", "space_group": "P4/mbm", "property": "electric field gradients and quadrupole couplings", "method": {"name": "r²SCAN", "program": "dft", "known_error": "In our tests on 74 crystals, none a known magnet or with a U, 83 quadrupole couplings lay typically 10% from the measured ones, but small ones can be far off, and in four salts with nearly degenerate d orbitals Fe's Mössbauer splittings were mostly 1.6 to 3 times too large."}, "notes": ["The gradients are for atoms at rest. Vzz is the tensor's principal value of largest size. A coupling is the size of eQVzz/h, for the isotope's tabulated quadrupole moment Q (Stone, IAEA, INDC(NDS)-0833, 2021). A site's number counts its element's sites in the structure's order.", "Spin–orbit coupling is left out, which can move the gradients at and beside Hf. In our tests it moved some heavy elements' by next to nothing, and Bi's in Bi₂Se₃ by over half.", "At Hf, Co1, Co2 and Zn, a coarser mesh of k-points may change the gradient by up to a quarter, or by 0.04 × 10²¹ V/m² where it is small.", "The gradients are those of the magnetic state, whose order, uneven filling of the orbitals or slight distortion can give a site a gradient or an asymmetry that the structure's symmetry forbids. Where it makes a site's atoms differ, the largest is given. An NQR line leaves out the hyperfine field of that order, which would split it."], "caution": "The crystal's structure or ground state is in some doubt; see the notes after the results.", "structure": {"cell": {"a": 8.634, "c": 3.023}, "sites": [["Hf", "4g", 0.1772, 0.6772, 0], ["Co", "2c", 0, 0.5, 0.5], ["Co", "8j", 0.0684, 0.224, 0.5], ["Zn", "2a", 0, 0, 0], ["B", "4g", 0.3812, 0.8812, 0]], "relaxed_in": "r²SCAN", "starting_structure": "a calculated one from the Alexandria database"}, "values": {"sites": {"Hf": {"Vzz_1e21_V_per_m2": -12.5, "asymmetry": 0.15, "isotope": "177Hf", "quadrupole_coupling_size_MHz": 1015, "highest_NQR_line_MHz": 217}, "Co1": {"Vzz_1e21_V_per_m2": 2.14, "asymmetry": 0.78, "isotope": "59Co", "quadrupole_coupling_size_MHz": 21.7, "highest_NQR_line_MHz": 4.35}, "Co2": {"Vzz_1e21_V_per_m2": 2.56, "asymmetry": 0.51, "isotope": "59Co", "quadrupole_coupling_size_MHz": 26.0, "highest_NQR_line_MHz": 5.42}, "Zn": {"Vzz_1e21_V_per_m2": 1.77, "asymmetry": 0.0, "isotope": "67Zn", "quadrupole_coupling_size_MHz": 5.23, "highest_NQR_line_MHz": 1.57}, "B": {"Vzz_1e21_V_per_m2": -0.23, "asymmetry": 0.63, "Vzz_axis": "along c", "isotope": "11B", "quadrupole_coupling_size_MHz": 0.226, "highest_NQR_line_MHz": 0.12}}}, "ground_state": {"method": "r²SCAN", "program": "dft", "energy_above_hull_meV_per_atom": 0, "magnetic_order": "antiferromagnetic"}, "notes_on_the_results": {"notes": ["By Löwdin's projections, B's p orbital along the axis of Vzz holds 0.95 electrons, and the two across it 0.96 each on average. These counts move charge from anions to cations, so they compare only between sites with like neighbours, and to about 0.03 electron. In our tests an imbalance of under 0.2 electron followed the gradient poorly.", "The remaining notes are on the crystal's structure and ground state.", "DFT often gives a metal weak moments that the real one lacks, so this one's may not be real."]}, "run_times": {"this_property": ["r²SCAN single point with electric field gradients, 2 runs (20 atoms, spin-polarised): 2.8 min (400 k-points) and 5.3 min (832 k-points) on 16 vCPUs (Intel Xeon).", "r²SCAN single point (20 atoms, 400 k-points, spin-polarised): 3.0 min on 16 vCPUs (Intel Xeon).", "Together these used 3.0 vCPU-hours."]}}